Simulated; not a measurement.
{"material": "amorphous Fe₇₁B₂₄W₅", "nominal_atomic_percent": {"B": 24.0, "Fe": 71.0, "W": 5.0}, "how_its_cells_were_made": "The learned potential PET-OMat-S 1.0 cooled 4 melts of about 100 atoms (starting temperature 2400 to 2600 K) at 65 to 73 K/ps, with its pressure corrected to DFT's, to 45% of their starting temperature, and then to 300 K in a few ps. VASP, in r²SCAN at one k-point, with collinear spin from a ferromagnetic start, then relaxed each glass's atoms and volume at 0 K. So fast a quench leaves more disorder than a real glass has, and the composition may really crystallise or unmix.", "cell": "Number 3 of 4. One cell's values scatter about the glass's.", "atoms_in_the_cell": {"B": 24, "Fe": 71, "W": 5}, "structure": {"method": "A learned potential's quench, relaxed in r²SCAN by VASP.", "cubic_cell_side_angstrom": 10.161, "positions_angstrom": {"B": [[5.51, 9.92, 5.15], [9.46, 7.17, 2.65], [1.76, 8.81, 4.44], [8.4, 8.56, 5.29], [2.11, 0.32, 1.66], [4.19, 5.7, 0.45], [4.99, 0.04, 3.42], [4.07, 4.05, 5.86], [3.17, 7.65, 4.35], [5.68, 0.63, 0.12], [0.92, 8.96, 7.87], [6.42, 7.31, 7.65], [4.78, 0.87, 8.82], [7.81, 4.2, 3.37], [9.69, 0.22, 0.57], [6.29, 4.23, 8.77], [9.18, 6.33, 8.81], [9.5, 5.71, 7.08], [1.99, 7.18, 1.42], [1.57, 5.41, 2.19], [2.51, 1.66, 0.64], [6.16, 3.39, 3.27], [9.03, 2.6, 5.83], [0.57, 2.1, 5.4]], "Fe": [[1.67, 3.11, 9.64], [9.62, 6.67, 5.25], [4.17, 3.87, 3.7], [10.08, 6.56, 0.62], [0.66, 1.79, 1.52], [6.16, 5.57, 3.56], [0.42, 4.2, 6.06], [5.15, 2.78, 7.44], [4.6, 0.48, 6.83], [1.69, 3.36, 3.41], [1.65, 0.39, 6.52], [3.56, 6.72, 8.32], [0.17, 4.12, 1.14], [2.99, 1.75, 8.24], [8.36, 8.52, 1.5], [9.87, 5.19, 3.29], [0.26, 8.77, 5.91], [8.07, 4.67, 9.9], [2.1, 5.58, 10.07], [2.52, 4.4, 7.41], [8.02, 3.12, 7.68], [4.7, 8.16, 6.35], [5.95, 6.98, 1.44], [1.76, 8.15, 9.73], [7.15, 9.92, 3.92], [7.0, 1.48, 6.17], [5.74, 6.15, 9.39], [6.83, 6.72, 5.64], [3.17, 8.91, 2.57], [2.75, 2.45, 5.59], [4.4, 6.05, 5.21], [3.14, 9.25, 8.15], [2.29, 7.63, 6.23], [7.61, 7.51, 3.55], [5.92, 1.61, 2.08], [3.46, 9.92, 4.84], [6.65, 2.52, 9.81], [0.04, 4.52, 8.69], [7.68, 0.31, 0.35], [4.12, 4.22, 9.2], [6.9, 0.76, 8.32], [9.61, 8.71, 9.45], [7.53, 2.19, 4.07], [9.64, 2.86, 3.74], [1.16, 0.45, 9.36], [8.68, 7.82, 7.35], [6.17, 3.98, 5.42], [5.26, 8.09, 3.86], [5.08, 1.83, 4.61], [6.89, 9.18, 6.52], [2.97, 3.78, 1.42], [9.21, 0.16, 7.65], [0.7, 8.98, 1.63], [8.02, 5.79, 1.87], [7.57, 5.55, 7.68], [7.64, 7.42, 9.65], [5.83, 9.31, 1.67], [0.9, 6.79, 7.95], [5.22, 5.31, 7.21], [3.45, 1.5, 2.72], [9.63, 8.91, 3.69], [9.25, 2.16, 9.71], [8.86, 0.73, 2.47], [8.15, 2.99, 1.68], [3.65, 10.09, 0.33], [3.87, 7.71, 0.43], [4.34, 2.25, 0.15], [0.56, 2.33, 7.55], [9.13, 0.63, 5.2], [8.36, 4.62, 5.38], [1.24, 7.2, 3.33]], "W": [[5.69, 4.29, 1.28], [5.59, 8.85, 9.02], [1.19, 0.69, 3.8], [2.1, 5.37, 4.73], [3.67, 6.19, 2.59]]}}, "density": {"method": "The volume that VASP's r²SCAN gave after the learned potential's quench.", "known_error": "Against 31 measured amorphous metals it was 3% high on average, and its root-mean-square error in a change was 9%.", "g_per_cm3": 8.14}}